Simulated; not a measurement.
{"formula": "CoGa5", "space_group": "I4/mcm", "property": "surface energy and work function", "of": {"face": "(0 0 1)", "termination": "half a plane of Ga, with 2 Ga at 1.34 Å beneath it as cut"}, "method": {"name": "r²SCAN on a slab", "program": "dft", "known_error": "In our r²SCAN tests, work functions were 0.2 eV too low on average and up to 0.7 (37 faces of 16 crystals), and five elements' mean surface energies within 21% of measurement; compounds' are untested."}, "notes": ["The slab has no spin, so any moment that Co would take up at the face is left out.", "The surface stress is rough: in our test on one face of a metal, it went from 0.8 to 1.9 N/m with the mesh and the thickness.", "The cut leaves half of one plane on each side, and a face that ends in a whole plane can have very different values.", "The cut breaks 29.6 Ga–Ga (2.68 to 2.76 Å) and 4.9 Co–Ga (2.31 Å) bonds per nm², for the two new faces together.", "The slab is bare and stoichiometric. A learned potential (PET-OMat) chose its cut and starting positions, from which r²SCAN relaxed it. A reconstruction may have been missed, and no other thickness was tried.", "The remaining notes are on the crystal's structure and ground state.", "r²SCAN puts the magnetic metals Cr, Fe and Co too low in energy beside many of their compounds, so one that has been made can seem unstable, most of all where that element is among its competing phases."], "caution": "Some of these results are doubtful; see the notes after them.", "values": {"surface_energy_J_per_m2": 1.05, "work_function_eV": 4.32, "tensile_surface_stress_averaged_over_directions_N_per_m": 1.6, "outer_atoms_move_out_from_slab_middle_A": {"Ga": -0.21}}, "structure": {"cell": {"a": 6.363, "c": 9.232}, "sites": [["Co", "4a", 0, 0, 0.25], ["Ga", "4c", 0, 0, 0], ["Ga", "16l", 0.1544, 0.6544, 0.145]], "relaxed_in": "r²SCAN", "starting_structure": "a guess, made by putting other elements into another crystal's structure, and relaxing or resizing it with learned potentials", "slab": {"atoms": 72, "thickness_A": 13.8, "surface_cell": {"a": 6.36, "b": 12.73, "gamma": 90.0}}}, "ground_state": {"method": "r²SCAN", "program": "dft", "energy_above_hull_meV_per_atom": 17, "magnetic_order": "none"}, "notes_on_the_results": {"notes": ["Relaxing moves Ga atoms by up to 1.1 Å, so the values are of a face that has rearranged, and may no longer end as it was cut.", "Another cut of this face gives 1.17 J/m², as the mean of its two sides."]}, "run_times": {"this_property": ["The learned potential PET-OMat, first guess at the structure, which DFT may not use (12 atoms): 5 s on 4 vCPUs (AMD EPYC).", "The learned potential PET-OMat, screening and relaxations of candidate slabs, 3 runs (at most 112 atoms): from 58 s (1 face) to 5.6 min (12 faces) on 16 vCPUs (AMD EPYC), summing to 7.9 min.", "r²SCAN relaxation in a fixed cell, 5 runs (cell with vacuum): from 67 s (36 atoms, 36 k-points, 5 steps) to 5.4 min (48 atoms, 24 k-points, 9 steps) on 16 vCPUs (Intel Xeon), summing to 13 min.", "r²SCAN single point, 10 runs: from 47 s (12 atoms, 1,215 k-points) to 3.2 min (72 atoms, 45 k-points, cell with vacuum) on 16 vCPUs (Intel Xeon), summing to 17 min.", "Together these used 10 vCPU-hours.", "These runs were for 5 cuts of its faces together."]}}